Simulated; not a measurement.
{"formula": "C25H27N3O4", "space_group": "P1", "property": "refractive index and optical absorption", "method": {"name": "r²SCAN+rVV10 by independent particles, moved to HSE06's gap, without excitons, local fields, phonons or spin–orbit coupling", "program": "dft", "known_error": "In our tests on three crystals of molecules or rare-gas atoms the refractive index was 6 to 9% too high, partly because their relaxed cells are denser than the measured ones."}, "notes": ["Local fields, which are strong in a molecule or a molecular ion, would lower the index most along its bonds, and can halve the birefringence, though they hardly changed a carbonate's.", "The onsets rest on HSE06's gap, which is too narrow in such crystals, and leave out excitons, which lower a real edge and so take back much of that error, or reverse it. In our two tests, that gap lay 0.3 and 0.4 eV above the measured edge of absorption.", "Coordinates of k are in the reciprocal axes of the conventional cell.", "The remaining notes are on the crystal's structure and ground state.", "In a crystal of molecules, the gap in r²SCAN+rVV10 was typically 35 to 45% narrower than by G₀W₀ in our tests."], "values": {"refractive_index_at_long_wavelengths": 1.73, "electronic_permittivity": 2.98, "refractive_index_at_589_nm": 1.77, "refractive_index_at_589_nm_by_polarisation": {"at 52° from c": 1.64, "at 39° from b": 1.81, "at 38° from c": 1.86}, "birefringence_at_long_wavelengths": 0.197, "birefringence_at_589_nm": 0.224, "abbe_number": 20, "onset_of_direct_absorption_at_1_per_μm_eV": 3.29, "onset_above_band_gap_eV": 0.15, "onset_of_direct_absorption_at_10_per_μm_eV": 4.45, "direct_absorption_at_589_nm_per_μm": 0, "efficiency_of_an_ideal_solar_cell_0.5_μm_thick_by_direct_absorption_percent": 2.5}, "structure": {"cell": {"a": 5.416, "b": 9.976, "c": 10.288, "alpha": 97.84, "beta": 100.97, "gamma": 89.32}, "sites": [["C", "1a", 0, 0, 0], ["C", "1a", -0.0058, 0.2642, 0.7664], ["C", "1a", 0.0046, 0.0361, 0.1502], ["C", "1a", 0.0135, 0.5194, 0.1194], ["C", "1a", 0.066, 0.1534, 0.8315], ["C", "1a", 0.0838, 0.6793, 0.973], ["C", "1a", 0.1318, 0.219, 0.3443], ["C", "1a", 0.1497, 0.5625, 0.0304], ["C", "1a", 0.1338, 0.9291, 0.4997], ["C", "1a", 0.174, 0.1522, 0.222], ["C", "1a", 0.18, 0.6777, 0.511], ["C", "1a", 0.2902, 0.3235, 0.4152], ["C", "1a", 0.3053, 0.8076, 0.4936], ["C", "1a", 0.3778, 0.1942, 0.1724], ["C", "1a", 0.4061, 0.7908, 0.3643], ["C", "1a", 0.4944, 0.364, 0.3648], ["C", "1a", 0.5364, 0.2989, 0.2429], ["C", "1a", 0.529, 0.8508, 0.7251], ["C", "1a", 0.6554, 0.2926, 0.8882], ["C", "1a", 0.745, 0.7123, 0.0945], ["C", "1a", 0.7859, 0.3348, 0.797], ["C", "1a", 0.8061, 0.8831, 0.9441], ["C", "1a", 0.81, 0.5946, 0.1507], ["C", "1a", 0.8803, 0.7554, 0.0051], ["C", "1a", 0.9293, 0.1185, 0.9247], ["H", "1a", -0.016, 0.9166, 0.4111], ["H", "1a", 0.0608, 0.9455, 0.1971], ["H", "1a", 0.0287, 0.6492, 0.4253], ["H", "1a", 0.0669, 0.4283, 0.1638], ["H", "1a", 0.0469, 0.9394, 0.5875], ["H", "1a", 0.0958, 0.2972, 0.6951], ["H", "1a", 0.1019, 0.6879, 0.6017], ["H", "1a", 0.1837, 0.9641, 0.9816], ["H", "1a", 0.1915, 0.7109, 0.9032], ["H", "1a", 0.2259, 0.0931, 0.8118], ["H", "1a", 0.2512, 0.3751, 0.5089], ["H", "1a", 0.2395, 0.0215, 0.4993], ["H", "1a", 0.3103, 0.5057, 0.0061], ["H", "1a", 0.2539, 0.7609, 0.2794], ["H", "1a", 0.3171, 0.597, 0.5153], ["H", "1a", 0.4184, 0.1462, 0.0779], ["H", "1a", 0.492, 0.8854, 0.351], ["H", "1a", 0.4916, 0.347, 0.9116], ["H", "1a", 0.548, 0.7122, 0.3666], ["H", "1a", 0.6187, 0.4453, 0.4204], ["H", "1a", 0.5851, 0.7703, 0.1189], ["H", "1a", 0.626, 0.9167, 0.969], ["H", "1a", 0.6945, 0.3277, 0.2016], ["H", "1a", 0.6996, 0.5616, 0.2183], ["H", "1a", 0.8127, 0.0574, 0.1654], ["H", "1a", 0.9136, 0.843, 0.7535], ["H", "1a", 0.9717, 0.1891, 0.3836], ["O", "1a", 0.3366, 0.8619, 0.7723], ["O", "1a", 0.516, 0.5124, 0.7643], ["O", "1a", 0.5382, 0.8329, 0.5949], ["O", "1a", 0.8311, 0.4942, 0.6609], ["N", "1a", 0.7054, 0.4558, 0.7364], ["N", "1a", 0.7254, 0.1864, 0.9504], ["N", "1a", 0.7645, 0.8599, 0.7995]], "relaxed_in": "r²SCAN+rVV10", "starting_structure": "a measured one from the Crystallography Open Database"}, "ground_state": {"method": "r²SCAN+rVV10", "program": "dft", "energy_above_hull_meV_per_atom": 216, "magnetic_order": "none"}, "notes_on_the_results": {"notes": ["Every transition is moved up by 0.81 eV, which makes the least direct gap 3.14 eV, as in HSE06. That is also its band gap.", "The transition across r²SCAN+rVV10's least direct gap, at the zone-boundary point k = (0.5, 0, −0.5), is weak: its Kane energy 2|p|²/m is 0.01 eV, as a mean over polarisations. The first transition at that point whose mean Kane energy is 1 eV or more lies 2.10 eV higher.", "Some polarisation reaches 1 per μm at 3.15 eV, and at 4.59 eV all of them do, a spread of 1.44 eV. The first polarisation lies at 17° from b and the last at 52° from a, 77° apart. In between, the strongest absorption falls back to 0.05 per μm, at 4.20 eV.", "Up to 10 eV, the mean ε₂, smoothed by 0.1 eV, has 5 peaks, of which the lowest in energy and the most prominent are 0.40 at 3.7 eV, 1.1 at 4.6 eV, 4.9 at 6.0 eV and 0.98 at 7.3 eV.", "Sunlight (AM1.5G) offers 1.2 mA/cm² above the band gap of 3.14 eV, of which a film 500 nm thick on a mirror, with no reflection at its front, absorbs 1.0. With only the radiative loss of a perfect absorber with that gap, a film's efficiency would be 2.5%."]}, "run_times": {"this_property": ["HSE06 single point with band energies (59 atoms, 20 k-points, bands at 8 k-points): 27 s on 32 vCPUs (AMD EPYC).", "r²SCAN+rVV10 single point with independent-particle optics (59 atoms, 40 k-points, 219 bands, k·p interpolation between the k-points): 85 s on 16 vCPUs (Intel Xeon).", "r²SCAN+rVV10 single point with independent-particle optics (59 atoms, 40 k-points, 1 k-point for the optics, 75 empty bands): 69 s on 16 vCPUs (Intel Xeon).", "Together these used 55 vCPU-minutes."]}}